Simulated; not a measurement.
{"formula": "Cs2RbMnO4", "space_group": "Imm2", "property": "magnetic ground state among collinear orders", "method": {"name": "r²SCAN+U (U = 1.7 eV on Mn)", "program": "dft", "known_error": "On oxides and halides with a U in our tests, it told rightly whether a magnet has a net moment or is an antiferromagnet in 158 of 184, missed measured ordered moments by 0.3 μB on average, and gave an order to 10 of 11 that really have none. Its competing phases and elements may have used any of our builds. Put on one zero, their energies agreed within 0.13 meV per atom in nine of ten, but about one magnetic run in fifty ended in another state."}, "notes": ["The moments are spins alone, and a site's is that within a sphere whose radius is about 0.4 of its atom's shortest bond.", "In our tests on oxides, the gap in r²SCAN with a U missed measured ones by 0.5 eV on average, and was about as often too wide as too narrow."], "caution": "Some of these results are doubtful; see the notes after them.", "values": {"magnetic_order": "ferromagnetic", "kind_of_order_is_decided_in_this_method": false, "net_moment_μB_per_formula_unit": 2.0, "magnetisation_T": 0.13, "site_moments_μB": {"Mn": 1.56}, "list_of_orders": [{"order": "spins opposed in half of the Mn–Mn pairs at 6.29 Å, all at 6.34 Å and all at 6.70 Å", "energy_meV_per_magnetic_atom": -0.1}, {"order": "spins opposed in half of the Mn–Mn pairs at 6.29 Å, all at 6.34 Å and none at 6.70 Å", "energy_meV_per_magnetic_atom": 0.0}, {"order": "parallel spins", "energy_meV_per_magnetic_atom": 0}, {"order": "spins opposed in half of the Mn–Mn pairs at 6.29 Å, none at 6.34 Å and all at 6.70 Å", "energy_meV_per_magnetic_atom": 0.2}, {"order": "spins opposed in all of the Mn–Mn pairs at 6.29 Å, none at 6.34 Å and none at 6.70 Å", "energy_meV_per_magnetic_atom": 0.5}]}, "structure": {"cell": {"a": 6.342, "b": 8.558, "c": 6.704}, "sites": [["Cs", "4d", 0, 0.242, 0], ["Rb", "2a", 0, 0, 0.5092], ["Mn", "2b", 0, 0.5, 0.4442], ["O", "4c", 0.2843, 0, 0.7945], ["O", "4d", 0, 0.3349, 0.5838]], "relaxed_in": "r²SCAN+U (U = 1.7 eV on Mn)", "starting_structure": "a calculated one from the Open Quantum Materials Database"}, "ground_state": {"method": "r²SCAN+U", "program": "dft", "energy_above_hull_meV_per_atom": 38}, "notes_on_the_results": {"notes": ["By their coarse meshes of k-points, the list's energies can be several meV off.", "The lowest orders that were compared lie within 1 meV per magnetic atom of each other, so in this method the crystal would order only below about 10 K, if at all, unless other pairs of spins couple more strongly.", "The magnetic order is undecided, since the lowest states are too close to rank with confidence. One of them has opposed spins and no net moment, and the values are for another.", "No state is clearly lower than this one, of those found from six collinear starts. The list's distances and energies, per Mn, are from rougher runs with fewer k-points, on the structure relaxed from parallel spins. With the full k-points, and relaxed only where that promised a gain, the best other state lies 0.1 meV per Mn lower. That is so slight that parallel spins are shown by convention. The gap depends on the order: in r²SCAN+U and on the same k-points, another state, with opposed spins and no net moment, has a gap that is 0.12 eV wider. The list leaves out the state without moments, which lies at +1633.", "The electrons with a U may settle in several states, and this is the lowest that a search found in this cell."]}}